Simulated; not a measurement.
{"material": "amorphous SiO₂/largely crystalline HfO₂ with an oxide layer of 75% Sn and 25% Ce", "family": "dipole layers between amorphous silica and largely crystalline hafnia", "design": {"dopant": "Sn", "codopant": "Ce", "share": 25}, "added_cations_1e14_per_cm2": {"Ce": 1.81, "Sn": 5.44}, "method": "Learned potentials made this structure. NEP89 quenched the two films, and PET-MAD relaxed them, and then, with every mass set to 25 u, melted the middle of the stack at 5000 K, held it at 3200 K for 4.5 ps, cooled it to 1400 K in 9 ps and then to 100 K, and relaxed it. r²SCAN at 500 eV (PAW, Γ point, dipole correction) then relaxed it for up to 12 steps, towards 0.12 eV/Å. Atoms tagged 0 stayed where the potentials put them, and those tagged 2 moved as one body. The undoped stacks' and crystalline oxides' values were calculated beforehand in the DFT code, with the same PAW files. A threshold shift is the vacuum step of a blank, which is the same stack with a layer of HfO₂, less this stack's.", "check_against_measurements": "This method missed its check: for six elements, differences between mean shifts were 0.32 V off, where 0.25 was allowed and predicting no change gives 0.44. That supports a large change's direction, and not its size. The other quantities are unchecked. No measured shift was compared for Ce. No measured shift was compared for Sn.", "limits": "There is no silicon channel, gate metal or fixed charge, and the layer was put at the interface by hand. The potentials have no explicit long-range electrostatics. PET-MAD's energies favour large dipoles more than r²SCAN's do, so it probably exaggerates differences between layers. The slab's free faces can set its gap. The melt's height is fixed by an assumed volume for each oxide, which the added thickness mostly repeats.", "note": "This is one small glass. Its step scatters from glass to glass by 0.6 to 1.2 V, depending on the layer, so only the mean of many is a prediction. A state's shares are as the DFT code divides it among the atoms, and another division would give other shares.", "zero_of_the_shifts": "The blank only adds HfO₂ to HfO₂, which should shift nothing, yet its vacuum step lies 0.26 ± 0.05 V from that of the stack with no layer, for an unknown cause. So the zero of these shifts is unsure by about that much, and those from the blank were mostly more negative than the measured ones. This layer's mean shift is negative from the blank and positive from the stack with no layer, so the calculation doesn't show which way it moves a threshold.", "threshold_shift_of_all_cells_V": {"mean": -0.17, "standard_error": 0.061, "cells": 120, "mean_from_the_stack_with_no_layer": 0.108}, "r2SCAN": {"vacuum_step_hafnia_less_silica_eV": -1.284, "slab_gap_eV": 1.727, "highest_filled_state_shares": {"Si": 0.01, "O": 0.96, "Hf": 0.0, "Sn": 0.03, "Ce": 0.01}, "lowest_empty_state_shares": {"Si": 0.0, "O": 0.03, "Hf": 0.0, "Sn": 0.0, "Ce": 0.97}, "threshold_shift_V": -0.511, "largest_force_left_eV_per_angstrom": 0.115, "dopants": {"Ce": {"effective_coordination_number": 4.37, "oxygen_bond_angstrom": 2.171, "share_of_its_oxygens_on_Si": 0.3, "share_of_its_oxygens_on_Hf": 0.5}, "Sn": {"effective_coordination_number": 4.86, "oxygen_bond_angstrom": 2.024, "share_of_its_oxygens_on_Si": 0.31, "share_of_its_oxygens_on_Hf": 0.5}}, "Si_O_Si_bridges": 44, "oxygens_on_one_Si": 8, "O_O_bonds": 0}, "structure_from_the_learned_potentials": {"cell_angstrom": [10.5, 10.5, 29.0], "elements": "Si O O Si O O Si O O O O O O O O O O O Si Si O Si O O O O Si Si O O Si O O Si Si O Si O Si Si O O O O Si Si O O O O O O O Si Si O O O Si Si Si O O Si O O O Si O O O Si O O O O Hf O O O O Hf O O O O Hf O O O O O O Hf O Hf O O Hf O O O O Hf Hf Hf Hf Hf O Hf Hf Hf Hf O Hf Hf Hf O Hf O O O O Hf O Hf O O O O O O O O O O Hf O O Hf O Hf O O O O Sn O Sn Sn Ce O O O O O O O O Ce O Sn O Sn O O O Sn", "tags": "001001101000110110010000100110111011001001111000011011011100100101110101111211211112112222121222212212221121211121221122111221112212122211222112111111111111111111111111", "positions_angstrom": [[9.808, 4.388, 5.905], [6.827, 3.411, 7.699], [10.151, 1.281, 13.977], [0.954, 9.727, 6.353], [6.502, 7.398, 5.357], [4.828, 6.698, 9.826], [2.95, 4.472, 9.035], [2.878, 5.903, 8.261], [8.652, 7.435, 9.703], [0.759, 0.532, 5.367], [5.803, 4.938, 5.909], [9.678, 7.114, 7.361], [5.041, 5.688, 12.249], [3.431, 1.806, 11.356], [9.866, 4.404, 7.52], [3.027, 8.356, 9.08], [8.904, 9.527, 13.164], [4.779, 7.23, 7.194], [6.358, 0.833, 6.341], [9.773, 1.635, 10.504], [8.28, 4.0, 5.511], [10.03, 7.358, 5.797], [0.396, 3.266, 5.412], [7.738, 0.859, 7.239], [6.382, 4.419, 10.256], [0.888, 8.255, 5.671], [6.811, 3.658, 6.103], [10.017, 6.907, 10.482], [2.424, 9.864, 11.128], [4.859, 0.7, 7.057], [0.002, 4.172, 8.979], [2.514, 0.372, 16.85], [2.442, 5.356, 13.681], [3.263, 0.778, 7.491], [5.835, 3.385, 9.058], [3.175, 4.81, 10.62], [3.914, 7.117, 8.537], [10.159, 9.804, 7.375], [5.044, 1.816, 11.465], [6.037, 6.415, 6.552], [4.265, 3.652, 8.518], [4.591, 3.177, 18.204], [5.726, 1.992, 9.962], [1.561, 3.679, 8.853], [3.971, 6.141, 11.111], [0.844, 1.93, 6.218], [7.196, 6.24, 7.711], [6.655, 10.052, 5.36], [10.175, 5.834, 5.231], [0.857, 1.377, 10.751], [0.057, 5.59, 9.715], [2.39, 1.992, 6.78], [2.923, 7.303, 11.524], [2.385, 0.876, 10.561], [7.415, 8.677, 5.754], [0.666, 8.057, 10.323], [9.642, 3.13, 9.887], [2.994, 0.895, 9.063], [9.21, 0.554, 7.886], [8.287, 7.394, 8.129], [0.643, 2.619, 14.104], [6.299, 2.237, 5.496], [8.869, 8.301, 5.11], [2.228, 8.396, 10.517], [10.222, 1.77, 7.417], [8.837, 1.416, 11.811], [5.499, 0.528, 12.352], [6.192, 4.521, 11.893], [7.6, 8.695, 7.396], [9.138, 0.547, 9.479], [2.43, 9.941, 7.021], [8.85, 0.62, 13.224], [6.368, 0.394, 20.289], [4.688, 2.033, 15.197], [8.33, 2.984, 18.049], [6.274, 9.118, 23.879], [9.867, 4.386, 18.728], [0.597, 2.664, 15.768], [2.775, 9.121, 23.881], [6.262, 5.567, 20.138], [9.756, 0.27, 20.216], [8.122, 1.681, 19.753], [6.438, 2.908, 19.817], [4.52, 6.715, 21.877], [5.709, 9.546, 15.501], [7.457, 7.332, 14.834], [4.518, 2.718, 23.453], [9.772, 6.679, 23.838], [1.022, 9.44, 22.068], [2.772, 3.866, 23.89], [7.254, 8.079, 17.734], [6.27, 1.425, 23.824], [8.41, 3.374, 15.396], [2.772, 0.055, 22.348], [1.014, 1.47, 21.868], [6.274, 0.056, 22.351], [4.518, 1.465, 21.867], [0.701, 7.807, 14.034], [9.773, 0.059, 22.354], [9.774, 9.123, 23.886], [7.884, 0.282, 18.181], [4.523, 9.438, 22.062], [8.022, 1.469, 21.872], [4.524, 7.972, 23.458], [0.947, 1.707, 19.716], [2.933, 9.639, 18.371], [1.02, 2.717, 23.458], [2.8, 4.313, 18.523], [6.267, 3.866, 23.881], [0.994, 7.113, 19.714], [6.262, 4.417, 18.335], [5.94, 7.692, 16.148], [8.025, 7.972, 23.458], [9.524, 8.045, 19.571], [6.27, 5.306, 22.357], [2.771, 5.307, 22.363], [4.493, 6.963, 19.746], [2.825, 5.577, 20.201], [1.023, 7.974, 23.463], [9.77, 1.427, 23.828], [6.297, 5.188, 16.167], [4.566, 5.664, 18.216], [6.243, 8.157, 20.118], [9.772, 5.309, 22.364], [8.025, 6.718, 21.876], [9.716, 9.579, 18.184], [9.834, 5.631, 20.296], [9.634, 6.032, 14.983], [8.023, 4.192, 22.071], [8.026, 9.44, 22.065], [2.945, 3.961, 16.38], [2.772, 6.678, 23.834], [9.776, 2.907, 20.152], [2.768, 1.424, 23.819], [1.021, 4.193, 22.076], [6.275, 6.676, 23.828], [6.233, 9.61, 18.683], [1.035, 3.239, 18.332], [4.518, 4.189, 22.066], [8.02, 2.72, 23.458], [9.77, 3.868, 23.89], [4.641, 1.856, 19.761], [2.82, 2.816, 19.957], [1.018, 6.72, 21.88], [0.109, 3.888, 13.296], [4.605, 8.379, 17.993], [7.846, 5.2, 14.844], [4.33, 6.866, 15.316], [2.734, 2.011, 15.86], [7.886, 6.918, 19.759], [4.095, 4.947, 14.746], [0.03, 0.909, 17.964], [8.12, 5.502, 18.322], [9.414, 9.455, 16.201], [1.009, 5.729, 18.303], [9.786, 6.502, 12.014], [7.368, 4.835, 12.925], [7.642, 1.031, 14.277], [5.463, 3.131, 12.353], [9.111, 1.728, 16.292], [2.202, 2.199, 13.929], [0.533, 5.879, 13.478], [4.675, 0.384, 18.411], [5.698, 0.609, 14.325], [1.065, 8.728, 18.27], [2.837, 8.09, 19.888], [2.559, 0.283, 20.024], [9.366, 8.212, 14.632]]}, "structure_after_r2SCAN": {"cell_angstrom": [10.5, 10.5, 29.0], "elements": "Si O O Si O O Si O O O O O O O O O O O Si Si O Si O O O O Si Si O O Si O O Si Si O Si O Si Si O O O O Si Si O O O O O O O Si Si O O O Si Si Si O O Si O O O Si O O O Si O O O O Hf O O O O Hf O O O O Hf O O O O O O Hf O Hf O O Hf O O O O Hf Hf Hf Hf Hf O Hf Hf Hf Hf O Hf Hf Hf O Hf O O O O Hf O Hf O O O O O O O O O O Hf O O Hf O Hf O O O O Sn O Sn Sn Ce O O O O O O O O Ce O Sn O Sn O O O Sn", "tags": "001001101000110110010000100110111011001001111000011011011100100101110101111211211112112222121222212212221121211121221122111221112212122211222112111111111111111111111111", "positions_angstrom": [[9.808, 4.388, 5.905], [6.827, 3.411, 7.699], [10.41, 1.552, 13.789], [0.954, 9.727, 6.353], [6.502, 7.398, 5.357], [4.815, 6.715, 9.825], [2.962, 4.477, 9.037], [2.878, 5.903, 8.261], [8.647, 7.454, 9.702], [0.759, 0.532, 5.367], [5.803, 4.938, 5.909], [9.678, 7.114, 7.361], [5.105, 5.765, 12.172], [3.537, 1.804, 11.336], [9.866, 4.404, 7.52], [3.056, 8.384, 9.053], [9.218, 9.744, 13.031], [4.779, 7.23, 7.194], [6.358, 0.833, 6.341], [9.839, 1.703, 10.443], [8.28, 4.0, 5.511], [10.03, 7.358, 5.797], [0.396, 3.266, 5.412], [7.738, 0.859, 7.239], [6.411, 4.491, 10.158], [0.888, 8.255, 5.671], [6.811, 3.658, 6.103], [10.047, 6.988, 10.441], [2.452, 9.893, 11.116], [4.859, 0.7, 7.057], [0.028, 4.231, 8.966], [2.816, 0.668, 16.561], [2.733, 5.57, 13.588], [3.263, 0.778, 7.491], [5.846, 3.404, 9.031], [3.192, 4.808, 10.625], [3.914, 7.117, 8.537], [10.159, 9.804, 7.375], [5.146, 1.876, 11.45], [6.037, 6.415, 6.552], [4.265, 3.652, 8.518], [4.996, 3.591, 17.954], [5.797, 2.026, 9.938], [1.57, 3.704, 8.842], [3.95, 6.162, 11.101], [0.844, 1.93, 6.218], [7.196, 6.24, 7.711], [6.655, 10.052, 5.36], [10.175, 5.834, 5.231], [0.925, 1.447, 10.722], [0.078, 5.646, 9.711], [2.39, 1.992, 6.78], [2.854, 7.301, 11.466], [2.449, 0.91, 10.56], [7.415, 8.677, 5.754], [0.67, 8.148, 10.202], [9.665, 3.182, 9.838], [3.031, 0.908, 9.06], [9.21, 0.554, 7.886], [8.287, 7.394, 8.129], [0.923, 2.875, 13.846], [6.299, 2.237, 5.496], [8.869, 8.301, 5.11], [2.227, 8.449, 10.462], [10.222, 1.77, 7.417], [8.895, 1.596, 11.746], [5.673, 0.635, 12.364], [6.268, 4.619, 11.782], [7.6, 8.695, 7.396], [9.187, 0.567, 9.481], [2.43, 9.941, 7.021], [9.088, 0.824, 13.14], [6.754, 0.803, 19.975], [4.968, 2.291, 15.08], [8.687, 3.381, 17.773], [6.673, 9.544, 23.59], [10.272, 4.795, 18.448], [0.887, 3.043, 15.499], [3.174, 9.547, 23.592], [6.645, 5.998, 19.859], [10.147, 0.682, 19.934], [8.509, 2.079, 19.479], [6.832, 3.313, 19.572], [4.919, 7.142, 21.588], [6.148, 9.826, 15.539], [7.798, 7.602, 14.639], [4.917, 3.144, 23.164], [10.171, 7.106, 23.549], [1.421, 9.866, 21.779], [3.171, 4.292, 23.601], [7.656, 8.379, 17.563], [6.668, 1.851, 23.535], [8.649, 3.668, 15.089], [3.171, 0.481, 22.058], [1.413, 1.896, 21.579], [6.673, 0.482, 22.062], [4.917, 1.891, 21.578], [1.023, 8.033, 13.83], [10.172, 0.486, 22.065], [10.173, 9.549, 23.596], [8.281, 0.661, 17.89], [4.922, 9.864, 21.773], [8.421, 1.895, 21.582], [4.923, 8.398, 23.168], [1.329, 2.11, 19.44], [3.314, 10.016, 18.115], [1.418, 3.144, 23.169], [3.183, 4.7, 18.266], [6.666, 4.293, 23.591], [1.398, 7.491, 19.441], [6.675, 4.796, 18.11], [6.288, 7.89, 16.035], [8.424, 8.398, 23.169], [9.925, 8.44, 19.337], [6.669, 5.732, 22.068], [3.17, 5.733, 22.074], [4.879, 7.381, 19.472], [3.22, 5.998, 19.906], [1.422, 8.4, 23.174], [10.169, 1.853, 23.539], [6.654, 5.559, 15.953], [4.986, 6.094, 17.901], [6.608, 8.606, 19.858], [10.171, 5.736, 22.075], [8.424, 7.144, 21.586], [10.139, 9.946, 17.942], [10.281, 6.03, 20.003], [9.973, 6.237, 14.862], [8.422, 4.618, 21.782], [8.425, 9.867, 21.776], [3.274, 4.266, 16.163], [3.171, 7.105, 23.545], [10.155, 3.315, 19.855], [3.167, 1.851, 23.53], [1.42, 4.619, 21.787], [6.674, 7.102, 23.539], [6.615, 10.026, 18.366], [1.431, 3.621, 18.058], [4.916, 4.615, 21.776], [8.419, 3.146, 23.168], [10.168, 4.295, 23.601], [5.022, 2.251, 19.478], [3.212, 3.229, 19.691], [1.417, 7.147, 21.591], [0.418, 4.132, 13.0], [4.98, 8.746, 17.749], [8.156, 5.5, 14.57], [4.688, 7.226, 15.065], [2.988, 2.339, 15.632], [8.245, 7.369, 19.46], [4.45, 5.274, 14.621], [0.4, 1.3, 17.689], [8.523, 5.887, 18.085], [9.805, 9.723, 15.991], [1.422, 6.123, 18.002], [9.903, 6.669, 12.006], [7.453, 5.024, 12.762], [7.926, 1.207, 14.236], [5.572, 3.229, 12.281], [9.423, 2.079, 16.078], [2.464, 2.394, 13.702], [0.841, 6.101, 13.329], [5.04, 0.784, 18.113], [5.978, 0.825, 14.306], [1.463, 9.087, 18.004], [3.227, 8.51, 19.638], [2.951, 0.704, 19.734], [9.711, 8.446, 14.473]]}, "run_times": ["melt and quench of 2 cells with the learned potential PET-MAD, 64 runs (168 atoms): 2,030 to 7,468 s each on 4 vCPUs (AMD EPYC, Intel Xeon).", "r²SCAN relaxation, 128 runs (168 atoms): 374 to 7,427 s each on 16 vCPUs (AMD EPYC, Intel Xeon).", "HSE06 single point, 3 runs (168 atoms): 549 to 1,929 s each on 16 vCPUs (AMD EPYC, Intel Xeon)."]}